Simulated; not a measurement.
{"formula": "Cs2Li2SrBr6", "space_group": "C2/m", "property": "electric field gradients and quadrupole couplings", "method": {"name": "r²SCAN+rVV10", "program": "dft", "known_error": "In our tests on 74 crystals, 83 quadrupole couplings of various elements lay typically 10% from the measured ones, and within 25% four times in five, though small ones can be far off."}, "notes": ["The gradients are for atoms at rest. Vzz is the tensor's principal value of largest size. A coupling is the size of eQVzz/h, for the isotope's tabulated quadrupole moment Q (Stone, IAEA, INDC(NDS)-0833, 2021). A site's number counts its element's sites in the structure's order.", "The remaining notes are on the crystal's structure and ground state.", "The gap of a halide in r²SCAN+rVV10 is typically 25 to 35% too narrow, by our tests."], "caution": "Some of these results are doubtful; see the notes after them.", "values": {"sites": {"Cs": {"Vzz_1e21_V_per_m2": -1.28, "asymmetry": 0.29, "isotope": "133Cs", "quadrupole_coupling_size_MHz": 0.106, "highest_NQR_line_MHz": 0.023}, "Li": {"Vzz_1e21_V_per_m2": 0.24, "asymmetry": 0.07, "isotope": "7Li", "quadrupole_coupling_size_MHz": 0.231, "highest_NQR_line_MHz": 0.115}, "Sr": {"Vzz_1e21_V_per_m2": -2.49, "asymmetry": 0.14, "isotope": "87Sr", "quadrupole_coupling_size_MHz": 18.4, "highest_NQR_line_MHz": 3.06}, "Br1": {"Vzz_1e21_V_per_m2": 6.92, "asymmetry": 0.09, "Vzz_axis": "towards a neighbouring Li", "isotope": "79Br", "quadrupole_coupling_size_MHz": 51.6, "highest_NQR_line_MHz": 25.8}, "Br2": {"Vzz_1e21_V_per_m2": -3.86, "asymmetry": 0.85, "Vzz_axis": "at 85° to its shortest bond (to Li)", "isotope": "79Br", "quadrupole_coupling_size_MHz": 28.8, "highest_NQR_line_MHz": 16.0}}}, "structure": {"cell": {"a": 13.774, "b": 7.915, "c": 8.275, "beta": 117.2}, "sites": [["Cs", "4i", 0.2195, 0, 0.6883], ["Li", "4i", 0.4366, 0, 0.2623], ["Sr", "2a", 0, 0, 0], ["Br", "4i", 0.2437, 0, 0.1463], ["Br", "8j", 0.0432, 0.2512, 0.2989]], "relaxed_in": "r²SCAN+rVV10", "starting_structure": "a calculated one from the Alexandria database"}, "ground_state": {"method": "r²SCAN+rVV10", "program": "dft", "energy_above_hull_meV_per_atom": 63, "magnetic_order": "none"}, "notes_on_the_results": {"notes": ["By Löwdin's projections, Br1's p orbital along the axis of Vzz holds 1.83 electrons, and the two across it 1.87 each on average; Br2's p orbital along the axis of Vzz holds 1.86 electrons, and the two across it 1.85 each on average. These counts move charge from anions to cations, so they compare only between sites with like neighbours, and to about 0.03 electron. In our tests an imbalance of under 0.2 electron followed the gradient poorly.", "Where the asymmetry is near 1, Vzz's sign and axis say little."]}, "run_times": {"this_property": ["r²SCAN+rVV10 single point with electric field gradients (11 atoms, 120 k-points): 13 s on 16 vCPUs (Intel Xeon).", "r²SCAN+rVV10 single point (11 atoms, 120 k-points): 20 s on 16 vCPUs (Intel Xeon).", "Together these used 8.8 vCPU-minutes."]}}